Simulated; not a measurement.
{"formula": "Ag2WO4", "space_group": "Pnnm", "property": "the band gap in LAK, TASK, mTASK or HLE17, semilocal stand-ins for a hybrid", "method": {"name": "a meta-GGA made for gaps, starting from the crystal as relaxed in r²SCAN", "program": "VASP 6.6.1", "settings": {"functional": "mTASK"}, "run_in": "mTASK", "in_general": "Each meta-GGA is self-consistent on the ground state's structure and magnetic order, without spin–orbit coupling. In our tests against measured gaps, mean errors for s–p semiconductors and wide-gap insulators were: TASK +0.1 and −0.5 eV, mTASK +0.4 and +0.5, LAK −0.2 and −2.4, HLE17 −0.3 and −1.7, and r²SCAN −0.6 and −2.5. All were low for oxides with empty d shells, and TASK averaged −0.7 in oxides and fluorides. VASP gives the levels, and our own scripts find the band edges. Any check in GPAW calls Libxc through a wrapper of our own for LAK and HLE17, and makes some of its PAW files afresh."}, "structure": {"cell": {"a": 6.169, "b": 10.136, "c": 12.125}, "sites": [["Ag", "2a", 0, 0, 0], ["Ag", "2c", 0, 0.5, 0], ["Ag", "4e", 0, 0, 0.2818], ["Ag", "8h", 0.0117, 0.2456, 0.1491], ["W", "4f", 0, 0.5, 0.3558], ["W", "4g", 0.4858, 0.7262, 0], ["O", "4g", 0.2961, 0.3896, 0], ["O", "4g", 0.3391, 0.916, 0], ["O", "8h", 0.1655, 0.6535, 0.3896], ["O", "8h", 0.1823, 0.1748, 0.3867], ["O", "8h", 0.1857, 0.4228, 0.2637]], "relaxed_in": "r²SCAN", "starting_structure": "a calculated one from the Materials Project"}, "values": {"band_gap_in_mTASK_in_eV": 2.48, "excess_of_the_least_direct_gap_over_the_band_gap_in_mTASK_in_eV": 0.01}, "notes_on_the_results": {"notes": ["Band gap in mTASK, by VASP, on the structure that r²SCAN gave: 2.48 eV, indirect, from Γ to the zone-boundary point k = (0, 0.5, 0). The least direct gap is 2.49 eV, at a point near k = (0, 0.37, 0). Here k is in the reciprocal axes of the conventional cell.", "Band gap in r²SCAN itself, by our DFT code in the ground state: 1.87 eV, indirect, from a point near k = (0, 0.26, 0) to the zone-boundary point k = (0, 0.5, 0)."]}, "run_times": {"this_calculation": ["VASP, mTASK ground state and band-edge search (56 atoms, 12 k-points): 69 min on 16 vCPUs (AMD EPYC)."]}}